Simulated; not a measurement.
{"formula": "Rb4RuO4", "space_group": "C2/m", "property": "electric field gradients and quadrupole couplings", "method": {"name": "r²SCAN", "program": "dft", "known_error": "In our tests on 74 crystals, none a known magnet or with a U, 83 quadrupole couplings lay typically 10% from the measured ones, but small ones can be far off, and in four salts with nearly degenerate d orbitals Fe's Mössbauer splittings were mostly 1.6 to 3 times too large."}, "notes": ["The gradients are for atoms at rest. Vzz is the tensor's principal value of largest size. A coupling is the size of eQVzz/h, for the isotope's tabulated quadrupole moment Q (Stone, IAEA, INDC(NDS)-0833, 2021). A site's number counts its element's sites in the structure's order.", "The gradients are those of the magnetic state, whose order, uneven filling of the orbitals or slight distortion can give a site a gradient or an asymmetry that the structure's symmetry forbids. Where it makes a site's atoms differ, the largest is given. An NQR line leaves out the hyperfine field of that order, which would split it.", "The remaining notes are on the crystal's structure and ground state.", "r²SCAN can choose the wrong magnetic order, or give one to a crystal that really has none."], "caution": "Some of these results are doubtful; see the notes after them.", "structure": {"cell": {"a": 9.673, "b": 6.481, "c": 6.357, "beta": 106.44}, "sites": [["Rb", "4i", 0.1894, 0, 0.587], ["Rb", "4i", 0.3773, 0, 0.1424], ["Ru", "2a", 0, 0, 0], ["O", "8j", 0.1027, 0.2063, 0.1932]], "relaxed_in": "r²SCAN", "starting_structure": "a calculated one, made by putting other elements into a structure from the Materials Project or the Crystallography Open Database and relaxing it with the learned potential PET-OMat"}, "values": {"sites": {"Rb1": {"Vzz_1e21_V_per_m2": -7.43, "asymmetry": 0.92, "Vzz_axis": "at 32° to its shortest bond (to O)", "isotope": "87Rb", "quadrupole_coupling_size_MHz": 24.0, "highest_NQR_line_MHz": 13.6}, "Rb2": {"Vzz_1e21_V_per_m2": 8.86, "asymmetry": 0.28, "Vzz_axis": "at 86° to its shortest bond (to O)", "isotope": "87Rb", "quadrupole_coupling_size_MHz": 28.6, "highest_NQR_line_MHz": 14.5}, "Ru": {"Vzz_1e21_V_per_m2": 1.26, "asymmetry": 0.46, "isotope": "101Ru", "quadrupole_coupling_size_MHz": 14.0, "highest_NQR_line_MHz": 4.03}, "O": {"Vzz_1e21_V_per_m2": -2.11, "asymmetry": 0.08, "isotope": "17O", "quadrupole_coupling_size_MHz": 1.31, "highest_NQR_line_MHz": 0.392}}}, "ground_state": {"method": "r²SCAN", "program": "dft", "energy_above_hull_meV_per_atom": 0, "magnetic_order": "antiferromagnetic", "kind_of_order_is_decided_in_this_method": false}, "notes_on_the_results": {"notes": ["Where the asymmetry is near 1, Vzz's sign and axis say little.", "The remaining notes are on the crystal's structure and ground state.", "The magnetic order is undecided, since the lowest states are too close to rank with confidence.", "The gap depends on the order: in r²SCAN and on the same k-points, another state, with a net moment of 2.0 μB per formula unit, has a gap that is 0.12 eV narrower.", "Without a U, the gap in r²SCAN of a compound with moments on an open d shell can be several times too narrow.", "The ground state leaves out spin–orbit coupling, which is strong on Ru, and can change or remove the moments, and with them the order and any gap."]}, "run_times": {"this_property": ["r²SCAN single point with electric field gradients (18 atoms, 96 k-points, spin-polarised): 1.9 min on 16 vCPUs (Intel Xeon)."]}}